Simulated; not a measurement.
{"formula": "NiIr2", "space_group": "Cm", "property": "plasma frequency and Fermi velocity", "method": {"name": "r²SCAN", "program": "The DFT code and BoltzTraP2 26.3.1", "known_error": "In our tests on 28 metals, its plasma frequencies missed the measured ones by 13% in the median and were mostly too high, most of all in the magnets Fe and FeSn, at 1.7 and 2.6 times the measured."}, "notes": ["BoltzTraP2 interpolated the bands from 1926 irreducible k-points. The sums over the Fermi surface are at 300 K, without spin–orbit coupling. The plasma frequency is Drude's, unscreened. All electrons are taken to have one mean free path λ, which isn't calculated. Correlations that make electrons heavier are left out.", "These are the figures of the magnetic order that is given, and can change much with that order.", "The remaining notes are on the crystal's structure and ground state.", "r²SCAN can give a metal moments that are too large, or that the real one lacks, and can choose the wrong order."], "structure": {"cell": {"a": 9.676, "b": 2.698, "c": 6.297, "beta": 103.99}, "sites": [["Ni", "2a", 0, 0, 0], ["Ni", "2a", 0.3361, 0, 0.6748], ["Ir", "2a", 0.058, 0, 0.6207], ["Ir", "2a", 0.3907, 0, 0.2799], ["Ir", "2a", 0.6679, 0, 0.3378], ["Ir", "2a", 0.7225, 0, 0.9465]], "relaxed_in": "r²SCAN", "starting_structure": "a calculated one from the Alexandria database"}, "values": {"plasma_frequency_eV": 4.56, "rms_fermi_velocity_1e5_m_per_s": 3.17, "resistivity_times_mean_free_path_1e-16_ohm_m2": 8.87, "lowest_plasma_frequency_eV": 3.26, "highest_plasma_frequency_eV": 5.83, "resistivity_times_mean_free_path_along_best_axis_1e-16_ohm_m2": 6.16, "resistivity_times_mean_free_path_along_worst_axis_1e-16_ohm_m2": 12.8, "spin_polarisation_of_current_percent": 10}, "ground_state": {"method": "r²SCAN", "program": "dft", "energy_above_hull_meV_per_atom": 71, "magnetic_order": "ferromagnetic"}, "notes_on_the_results": {"notes": ["The plasma frequency is 5.83 eV along b, 4.20 at 19° from [101] and 3.26 at 5° from [10−1], with a root mean square of 4.56.", "The resistivity times λ is 6.16 × 10⁻¹⁶ Ω m² along b, 10.2 at 18° from [101] and 12.8 at 7° from [10−1], with a harmonic mean of 8.87.", "The mean plasma frequency is 3.38 eV for the majority spin and 3.06 eV for the minority spin, which add in squares. In these sums the two spins have 0.41 and 0.64 states per eV and atom, with root-mean-square velocities of 3.75 and 2.73 × 10⁵ m/s. With one relaxation time, the current's spin polarisation is 10%, in favour of the majority spin.", "The remaining notes are on the crystal's structure and ground state.", "Another structure of this formula, one from Alexandria in space group Immm, lies 64 meV per atom below the crystal."]}, "run_times": {"this_property": ["r²SCAN single point with band energies, 8 runs (6 atoms, 1,152 k-points, spin-polarised): from 20 s (bands at 320 k-points) to 1.9 min (bands at 642 k-points) on 16 vCPUs, summing to 7.1 min.", "BoltzTraP2, band interpolation and Boltzmann transport, 3 runs (6 atoms): from 8 s (18 bands, 262 irreducible k-points) to 26 s (19 bands, 1,926 irreducible k-points) on 4 vCPUs (AMD EPYC), summing to 43 s.", "Together these used 1.9 vCPU-hours."]}}